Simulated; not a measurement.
{"formula": "GaN", "space_group": "P6_3mc", "property": "point defect", "of": {"defect": "Fe on Ga's site"}, "method": {"name": "HSE06 supercell at one k-point, with the atoms relaxed from where r²SCAN left them after a search in PBEsol, and corrected for its size, with r²SCAN's changes of energy in a larger supercell of 140 atoms", "program": "VASP 6.6.1, with our DFT code for the band gap and the permittivities, and pydefect 0.10.1 for the correction", "known_error": "Twelve levels of V to Ni in five semiconductors, none an oxide or halide, lay 0.2 eV too near the valence band on average and up to 0.75; those tests had no larger supercell and no relaxation in the hybrid. This method failed a later check on 3d metals on a host atom's site, though it would have passed without the cases in Ge. It missed 10 of 29 measured levels, and we allowed at most a fifth. With each missed one put at a band edge, it was off by 22% of the gap on average, and a guess of mid-gap by 22%. That leaves out 16 more, which it hadn't settled or hadn't been run for. Of the 14 in hosts other than Ge it missed 1, and was off by 9%, against that guess's 22%."}, "notes": ["Charges from +3 to −3 were calculated, in a supercell of 72 atoms whose images lie 9.5 Å apart. There, at one mean-value k-point, away from Γ, VASP relaxed 37 defect structures with PBEsol, and then, with r²SCAN, the best at each charge that the defect held. A relaxation stops, often at its first step in the second functional, once it is predicted to gain under 4 meV more in the first or 8 meV in the second, and that gain is counted. One that runs out of steps may have up to 50 meV left. The size correction (after Kumagai and Oba) uses a static permittivity of 9.6 to 10.6 by axis.", "Where Fe has a partly filled d or f shell, its levels are less sure, since its starting structures and spins are r²SCAN's, and a hybrid too can misplace such a shell.", "Only the nearest neighbours are listed, so longer bonds may be left out.", "The remaining notes are on the crystal's structure and ground state.", "The gap in r²SCAN is typically 20 to 30% too narrow, by our tests."], "caution": "Some of these results are doubtful; see the notes after them.", "values": {"host_band_gap_eV": 3.2, "stable_charges": [1, 0, -1], "transition_levels": [{"charges": "+1/0", "above_valence_band_eV": 0.05, "below_conduction_band_eV": 3.15}, {"charges": "0/-1", "above_valence_band_eV": 2.72, "below_conduction_band_eV": 0.47}], "capture_of_a_carrier": {"charge_before": -1, "captures": "hole", "zero_phonon_line_eV": 2.72, "relaxation_energy_eV": 0.52, "mean_phonon_energy_meV": 77, "huang_rhys_factor": 6.8, "classical_barrier_to_nonradiative_capture_eV": 2.31, "emission_peak_if_radiative_eV": 2.2, "emission_width_at_300_K_eV": 0.5}}, "measured": ["Measured on GaN (P63mc): defect level below the conduction band 0.5 eV (for Fe, acceptor-like trap, approximate).", "Measured on GaN (P63mc): defect level below the conduction band 0.58 eV (for Fe, acceptor, Ga site, trap E3, DLTS activation energy).", "Measured on GaN (wurtzite, P63mc): defect level below the conduction band 0.7 eV (for Fe, deep acceptor)."], "structure": {"cell": {"a": 3.183, "c": 5.183}, "sites": [["Ga", "2b", "1/3", "2/3", 0], ["N", "2b", "1/3", "2/3", 0.3768]], "relaxed_in": "r²SCAN", "starting_structure": "a calculated one from the Materials Project"}, "ground_state": {"method": "r²SCAN", "program": "our DFT code", "energy_above_hull_meV_per_atom": 0, "magnetic_order": "none"}, "notes_on_the_results": {"notes": ["VASP then relaxed the perfect cell and six of the defect's structures in HSE06, on the same lattice. The perfect cell's atoms hardly moved. The valence-band top is the perfect cell's highest level, moved by r²SCAN's step from its k-point to the true top, and the gap of 3.2 eV is HSE06's by our DFT code.", "With r²SCAN, VASP also relaxed the states that are stable or nearly so in a larger supercell, of 140 atoms whose images lie 12.2 Å apart, and corrected them likewise. That changed their energies by −0.07 eV at +3, +0.04 eV at +2, +0.09 eV at +1, +0.04 eV at 0 and 0.00 eV at −1. HSE06 wasn't run in that cell, and its energies at those charges are given the same changes.", "As the Fermi level rises through the gap, the defect's charge goes from +1 to 0, then −1. (+1/0) lies 0.05 eV above the valence-band top and 3.15 eV below the conduction-band bottom. (0/−1) lies 2.72 eV above the valence-band top and 0.47 eV below the conduction-band bottom.", "Counting from the valence-band top, the study from r²SCAN's energies, in the same gap, has (+2/+1) at 0.15 eV; (+1/0) at 0.53 eV; (0/−1) at 3.03 eV.", "At a charge of −1, with four unpaired electrons and 94% of the atoms' spin on one Fe, it has 4 N at 2.02 to 2.05 Å, where Ga had 4 N at 1.95 Å. At a charge of 0, with five unpaired electrons and 86% of the atoms' spin on one Fe, it has 4 N at 1.96 Å, where Ga had 4 N at 1.95 Å. At a charge of +1, with four unpaired electrons and 86% of the atoms' spin on one Fe, it has 4 N at 1.93 Å, where Ga had 4 N at 1.95 Å.", "In HSE06 some of the charge is in a band at a charge of −3, so that state is left out.", "The defect's own relaxation in HSE06 gained 0.01 eV at +3, 0.03 eV at +2, 0.02 eV at +1, 0.00 eV at 0 and 0.02 eV at −1.", "At a charge of −1 the defect can capture a hole from the valence-band top, which frees 2.72 eV. The atoms then move, by 0.9 amu^½ Å in mass-weighted distance, and give 0.52 eV to phonons, so the emission peaks at 2.20 eV. Of that relaxation, 0.18 eV is the correction for the cell's size, mostly for the ions' polarisation beyond it. The motion and its forces are only those within the cell. By the forces that set off that motion, the phonons' mean energy is 77 meV, and so the Huang–Rhys factor is 6.8. That makes the band 0.47 eV wide at half its height in the cold, and 0.50 eV at 300 K. The two states' parabolas cross 2.3 eV up, which is the classical barrier to capture without light. Any error in HSE06's gap passes into these energies. Stiff modes rule the phonons' mean energy, so the Huang–Rhys factor is a lower bound. This isn't the light of a transition within Fe's own d or f shells, which wasn't calculated. In our one test, HSE06 put the emission of C in GaN 0.6 eV too low.", "The level (+1/0) lies so near the valence-band top that the charge +1 may not be stable. HSE06 often makes so wide a gap too narrow, by a few tenths of an eV or, in the widest, by over 2 eV, so levels may lie further from one edge or both than is given, and one just inside the true gap may be missed."]}, "run_times": {"this_property": ["Our DFT code, r²SCAN single point (4 atoms, 245 k-points): 5 s on 4 vCPUs (AMD EPYC).", "Our DFT code, HSE06 single point (4 atoms, 245 k-points): 9 s on 16 vCPUs (AMD EPYC).", "Our DFT code, r²SCAN single point with band energies (4 atoms, 486 k-points, bands at 4 k-points): 3 s on 4 vCPUs (AMD EPYC).", "Our DFT code, r²SCAN DFPT Γ-point phonons, permittivity and Born charges with their ground state (4 atoms, 486 k-points, 486-point k-mesh for the density and further k-points of its own for the field's response): 17 s on 4 vCPUs (AMD EPYC).", "pydefect, finite-size charge corrections, 52 runs: 2 to 3 s each on 4 vCPUs, summing to 1.8 min.", "Its runs, timed or not, include those on the perfect crystal, and the semilocal search for the defect's structures."]}}